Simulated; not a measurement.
{"formula": "Mg5Pd6P", "space_group": "Cmmm", "property": "optical response and colour of a metal", "method": {"name": "r²SCAN", "program": "dft", "known_error": "In our tests on 21 metals, its reflectance near 633 nm missed the measured one by 4 percentage points in the median, but by 19 to 28 in copper, TiN and AuAl₂, and in an earlier test by 38 in VN."}, "notes": ["The spectrum is that of independent particles, without local fields or spin–orbit coupling. The free electrons' damping isn't calculated, but taken as 0.1 eV. The transitions between bands are smeared by 0.1 eV, and their lifetimes, which would smooth peaks and dips, are left out.", "A reflectance is a flat surface's at normal incidence, and the colour is that of its mirror reflection in daylight. They and ε are means over polarisations. The film is free-standing and has that mean ε, and the sunlight is AM1.5G. The sphere is far smaller than the wavelength, and a value for a range is a mean over photon energy.", "The lowest plasmon is taken as the first energy at which ε₁ rises through zero with an ε₂ under 2, or under 5 if that zero is sharp. The strongest peak of energy loss can lie far higher. Over 8 eV ε₁ often grazes zero, so the plasmon can be many eV wide, and another zero could have counted. Its energy hasn't been tested against measurement."], "values": {"unscreened_plasma_energy_of_free_electrons_eV": 4.99, "least_unscreened_plasma_energy_over_polarisations_eV": 4.67, "polarisation_of_plasmon_and_onset": "along a", "lowest_plasmon_eV": 15.37, "interband_onset_eV": null, "reflectance_percent": {"450 nm": 45, "550 nm": 52, "633 nm": 60, "650 nm": 62}, "permittivity_at_633_nm": {"ε1": -6.7, "ε2": 11}, "interband_ε2": {"0.5 eV": 88, "0.75 eV": 45, "1 eV": 28, "1.25 eV": 17, "1.5 eV": 14, "2 eV": 10, "3 eV": 8.2, "5 eV": 5.7}, "plasmonic_quality_−ε1/ε2_at_633_nm": 0.64, "colour_CIELAB": {"L*": 78, "a*": 2, "b*": 8, "C*": 9}, "sunlight_absorbed_by_an_opaque_piece_percent": 34, "daylight_through_a_10_nm_film_percent": 40, "width_of_hyperbolic_range_eV": 0.0, "absorption_of_a_small_sphere_in_water_um2_per_um3": {"400 to 700 nm": 28, "700 to 1350 nm": 5.2}, "mean_interband_ε2_from_800_to_2500_nm": 33}, "structure": {"cell": {"a": 4.461, "b": 13.338, "c": 6.191}, "sites": [["Mg", "2a", 0, 0, 0], ["Mg", "4i", 0, 0.3293, 0], ["Mg", "4j", 0, 0.3285, 0.5], ["Pd", "4l", 0, 0.5, 0.2633], ["Pd", "8n", 0, 0.1566, 0.2612], ["P", "2d", 0, 0, 0.5]], "relaxed_in": "r²SCAN", "starting_structure": "a calculated one from the Alexandria database"}, "ground_state": {"method": "r²SCAN", "program": "dft", "energy_above_hull_meV_per_atom": 64, "magnetic_order": "none"}, "notes_on_the_results": {"notes": ["The free electrons' plasma energy is 4.99 eV (5.2 along a, 5.1 along b and 4.7 along c). The plasmon is given for light polarised along a, where the crystal conducts best. That polarisation's ε₁ first rises through zero at 3.60 eV, but with an ε₂ of 7.6 that is too damped to count as a plasmon. The lowest zero that is sharp, or has little loss, is the plasmon at 15.37 eV.", "For light polarised along a, the ε₂ of the transitions between bands is already over 1 at 0.3 eV, the lowest energy that is looked at, so no onset is given. A clear window, in which it stays under 1 just above the plasmon, is looked for only where the plasmon lies under 5 eV.", "At 633 nm, depending on the polarisation, it reflects 60% along a, 56% along b and 63% along c, a contrast of 7 points.", "The absorption of a small sphere of it in water has no strong, clear peak between 0.5 and 5 eV, but rises to 83 μm² per μm³ by 5 eV. The sphere's plasmon needs ε₁ near −3.5 and a small ε₂.", "From 3.61 eV to 4.36 eV, ε₁ is negative for one polarisation and positive for another, and that is the widest of several such stretches. But to count as hyperbolic it has to be larger in size than ε₂ in both, and no such range is 0.05 eV wide. Within that stretch it comes nearest at 3.96 eV, where ε is 0.28 + 8.1i along a, −0.94 + 7.3i along b and 0.64 + 7.2i along c."]}, "run_times": {"this_property": ["r²SCAN single point with independent-particle optics (12 atoms, 320 k-points, 80-point k-mesh for the optics, 170 bands, k·p interpolation between the k-points): 2.3 min on 4 vCPUs (AMD EPYC)."]}}